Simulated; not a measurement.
{"formula": "EuO", "space_group": "Fm-3m", "property": "sound speeds, the Debye temperature, and rough estimates of the thermal conductivity", "method": {"name": "Christoffel's equation for sound, starting from the crystal as relaxed in RPBE", "program": "dft", "run_in": "RPBE", "by_quantity": ["Debye temperature, longitudinal speed of sound, transverse speed of sound: RPBE, from the elastic constants"], "in_general": "The elastic constants, from strained cells in the ground state's own method, give the speeds and the Debye temperature. Cahill's model gives the conductivity of a glass, and Slack's formula a rough one for the crystal, with no scattering calculated and the anharmonicity guessed from Poisson's ratio. In our test on 51 measured crystals, with r²SCAN's elastic constants, Slack's was typically off by a factor of 2.6, either way. The ground state's own program gives the stresses. Our own scripts fit the elastic constants to them, and apply the published formulas.", "caveats": ["The ground state's runs didn't search the filling of the open d or f shell, so a state of lower energy, perhaps with a gap, may have been missed."]}, "values": {"longitudinal_sound_speed_of_a_polycrystal_in_km/s": 4.43, "shear_sound_speed_of_a_polycrystal_in_km/s": 2.63, "Debye_mean_of_the_sound_speeds_in_km/s": 2.91, "highest_sound_speed_in_any_direction_in_km/s": 4.51, "lowest_sound_speed_in_any_direction_in_km/s": 2.56, "acoustic_impedance_of_a_polycrystal_in_MRayl": 36.5, "Debye_temperature_from_the_elastic_constants_in_K": 337, "least_lattice_thermal_conductivity_at_300_K_by_Cahill's_model_in_W/(m_K)": 0.76, "lattice_thermal_conductivity_at_300_K_by_Slack's_formula_in_W/(m_K)": null}, "structure": {"cell": {"a": 5.134}, "sites": [["Eu", "4a", 0, 0, 0], ["O", "4b", 0.5, 0.5, 0.5]], "relaxed_in": "RPBE", "starting_structure": "a measured one from the Crystallography Open Database"}, "notes_on_the_results": {"notes": ["Sound, from the elastic constants by the DFT code's RPBE: in a polycrystal 4.43 km/s lengthwise and 2.63 in shear, from a bulk modulus of 85.8 GPa, a shear modulus of 56.9 GPa and a density of 8.24 g/cm³. Its acoustic impedance is 36.5 MRayl.", "The three waves' speeds in km/s are 4.51, 2.56 and 2.56 along a. Over all directions they range from 2.56 to 4.51.", "Debye temperature: 337 K, from a mean speed of 2.91 km/s, which is over the single crystal's directions and weights the slowest waves most.", "Cahill's model gives 0.76 W/(m K) at 300 K for the conductivity that its lattice would have as a glass, which is roughly the least that it could have.", "In RPBE it is a metal, whose electrons carry and scatter heat, so Slack's estimate is left out."]}, "run_times": {"this_calculation": ["RPBE relaxation in a fixed cell for the elastic constants, 2 runs (2 atoms, 23×23×23 k-mesh, spin-polarised, 1 step): 14 to 20 s each on 16 vCPUs (Intel Xeon).", "RPBE relaxation in a fixed cell for the elastic constants (2 atoms, 23×23×23 k-mesh, spin-polarised, 1 step): 38 s on 4 vCPUs (Intel Xeon).", "Together these used 12 vCPU-minutes."]}}